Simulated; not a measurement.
{"material": "Imm2 Cu₂SnTe₃(010) on Fm-3m PmPo(100)", "family": "joints between two conductors", "design": {"substrate": "PmPo", "film": "Cu2SnTe3", "fit": 1}, "method": "One abrupt interface between two stoichiometric slabs in vacuum, at 0 K, with the film strained to the substrate. Indices are on the axes of each space group's standard setting. Each crystal was relaxed beforehand in r²SCAN+rVV10 in VASP. The learned potential PET-MAD ranked its faces and endings, and with D3 chose the arrangement, and but for magnetic metals and some other magnets set the film's thinning and inner displacements and each slab's far face, which DFT holds as they are. r²SCAN+rVV10 in our DFT code (PAW, 480 eV, dipole correction) relaxed up to 6 Å on each side of the interface, and the same atoms of each slab alone, for up to three pairs of endings. The values are those of the pair with the highest work of separation less the cost of its two cuts, which is the potential's less what the bare slabs gain in DFT.", "check_against_measurements": {"summary": "The works were compared with published values for 30 pairs. The 6 pairs of solid elements, whose values rest on estimated surface energies, were 0.27 J/m² off (root mean square), but the 24 of a metal on a carbide, nitride or boride, mostly measured as liquid drops and then raised by 28% (the median by which the solid metals' calculated surface energies exceed their liquids' measured surface tensions), were 1.3 J/m² too high on average, and their differences hardly beat predicting none (1.15 against 1.26 J/m²). The work functions of 41 faces, nearly all of elements, were 0.31 eV off, and 0.11 eV too low on average. Works between other compounds, and the distance, are unchecked. About a fifth of the library was added after this comparison: most of its magnets, ordered alloys and semimetals, every crystal of over 24 atoms, and those with Pr, Nd or a noble gas.", "properties": {"work of separation": {"bar": "missed, with an error in a change of 1.18 J/m², against a bar of 0.45 and 1.44 for predicting no change", "least_change_taken_as_resolved": "1.45 J/m²"}, "contact potential": {"bar": "missed, with an error in a change of 0.41 eV, against a bar of 0.30 and 0.82 for predicting no change", "least_change_taken_as_resolved": "0.45 eV"}}}, "warnings": ["The 4f electrons of Pm are held in the core, as for a trivalent atom, by pslibrary's PAW files with an added f projector that was set by agreement with VASP.", "Nothing tests how far the two crystals would react in time, or whether this interface could be grown. Other faces, endings or oxygen contents can give very different values."], "caution": "Some of these results are doubtful; see the notes after them.", "substrate": {"formula": "PmPo", "space_group": "Fm-3m", "lattice_lengths_A": [6.436, 6.436, 6.436], "face": "(100)", "cells_in_the_ending": 1, "outer_planes_before_relaxing": "PmPo, PmPo at 3.2 Å", "on_the_relaxed_bare_face": "each element's outermost atom lies at a depth of 0.0 Å for Po and 0.8 Å for Pm", "bare_work_function_eV": 3.34}, "film": {"formula": "Cu2SnTe3", "space_group": "Imm2", "lattice_lengths_A": [4.349, 12.919, 6.039], "face": "(010)", "cells_in_the_ending": 1, "outer_planes_before_relaxing": "CuTe, SnTe at 2.3 Å", "on_the_relaxed_bare_face": "each element's outermost atom lies at a depth of 0.0 Å for Te, 0.6 Å for Cu and 2.3 Å for Sn", "note": "The lattice lengths are the unstrained crystal's, and the bare levels the strained film's.", "bare_work_function_eV": 4.7}, "fit": "3 cells of Cu₂SnTe₃(010) on 4 of PmPo(100), with [100] along [011], in 82.8 Å² and 68 atoms; the film is strained by +4.6% and +0.5% in the plane and −1.5% along its normal", "values": {"work_of_separation_J_per_m2": 1.07, "shortest_distance_across_A": 3.0, "contact_potential_eV": 1.36}, "standard_errors": {}, "definitions": {"work_of_separation_J_per_m2": "The energy to part the interface into two relaxed slabs, with the film still strained.", "shortest_distance_across_A": "The shortest distance between an atom of the substrate and one of the film.", "contact_potential_eV": "The film's work function less the substrate's, on the bare faces that join."}, "search": ["the learned potential PET-MAD, with D3's dispersion, relaxed 32 placings, and has a work of separation of 1.23 J/m² for this one", "PmPo ends, before relaxing and in one cell of its face, in PmPo, PmPo at 3.2 Å", "Cu₂SnTe₃ ends, before relaxing and in one cell of its face, in CuTe, SnTe at 2.3 Å", "the potential has no spin, and was given La in place of Pm"], "other_endings": [], "bonding": "shortest distance across 3.00 Å (Te–Pm, the film's atom first); contacts within 1.17 times their covalent radii and 0.7 Å of both atoms' shortest: Te–Pm 9.7 per nm² at 3.00–3.18 Å, Cu–Pm 4.8 per nm² at 3.18–3.34 Å", "structure": {"cell_A": [[4.551, 0.0, 0.0], [0.0, 18.204, 0.0], [0.0, 0.0, 38.4]], "symbols": "Pm Po Pm Po Pm Po Pm Po Pm Po Pm Po Pm Po Pm Po Pm Po Pm Po Pm Po Pm Po Pm Po Pm Po Pm Po Pm Po Te Cu Sn Te Cu Te Te Cu Sn Te Cu Te Te Cu Sn Te Cu Te Te Cu Sn Te Cu Te Te Cu Sn Te Cu Te Te Cu Sn Te Cu Te", "substrate_atoms": 32, "positions_from_the_learned_potential_A": [[2.29, 2.28, 7.27], [0.01, 18.2, 6.66], [0.01, 0.0, 10.15], [2.28, 2.28, 10.41], [2.29, 2.28, 13.67], [0.01, 0.0, 13.67], [0.03, 18.13, 17.92], [2.3, 2.27, 16.94], [2.29, 6.83, 7.27], [0.01, 4.55, 6.66], [0.01, 4.55, 10.15], [2.28, 6.83, 10.41], [2.29, 6.84, 13.8], [0.01, 4.55, 13.66], [0.02, 4.79, 17.88], [2.3, 7.09, 16.98], [2.29, 11.38, 7.27], [0.01, 9.1, 6.66], [0.01, 9.1, 10.15], [2.28, 11.38, 10.41], [2.29, 11.32, 13.62], [0.02, 9.07, 13.52], [0.04, 9.69, 19.01], [2.31, 11.17, 16.8], [2.29, 15.93, 7.27], [0.01, 13.65, 6.66], [0.01, 13.66, 10.15], [2.28, 15.93, 10.41], [2.29, 15.94, 13.58], [0.01, 13.63, 13.54], [0.03, 13.52, 16.93], [2.3, 15.86, 16.82], [0.03, 15.34, 31.74], [2.3, 2.26, 31.07], [0.03, 16.78, 29.4], [2.3, 0.35, 29.41], [2.3, 1.76, 27.23], [0.02, 15.18, 27.11], [2.31, 18.19, 25.34], [0.03, 16.92, 25.2], [2.31, 1.42, 22.88], [0.03, 15.41, 23.06], [0.03, 16.74, 20.9], [2.31, 17.68, 20.1], [0.03, 9.27, 31.74], [2.3, 14.4, 31.07], [0.03, 10.71, 29.4], [2.3, 12.48, 29.41], [2.3, 13.9, 27.23], [0.02, 9.12, 27.11], [2.29, 12.24, 25.25], [0.02, 11.19, 25.64], [2.31, 13.53, 22.71], [2.31, 9.18, 21.05], [2.31, 11.76, 20.77], [0.04, 12.72, 19.89], [0.03, 3.2, 31.74], [2.3, 8.33, 31.07], [0.03, 4.64, 29.4], [2.3, 6.41, 29.41], [2.3, 7.83, 27.23], [0.02, 3.05, 27.11], [2.29, 6.3, 25.15], [0.02, 4.85, 25.32], [0.01, 6.58, 23.13], [0.03, 3.23, 23.32], [0.02, 4.66, 21.26], [2.3, 4.68, 20.1]], "relaxed_positions_A": [[2.29, 2.28, 7.27], [0.01, 18.2, 6.66], [0.01, 0.0, 10.15], [2.28, 2.28, 10.41], [2.29, 2.17, 13.6], [0.01, -0.08, 13.58], [0.02, 17.94, 17.96], [2.29, 2.07, 16.83], [2.29, 6.83, 7.27], [0.01, 4.55, 6.66], [0.01, 4.55, 10.15], [2.28, 6.83, 10.41], [2.29, 6.74, 13.7], [0.01, 4.45, 13.57], [0.02, 4.59, 17.78], [2.29, 6.74, 16.78], [2.29, 11.38, 7.27], [0.01, 9.1, 6.66], [0.01, 9.1, 10.15], [2.28, 11.38, 10.41], [2.29, 11.24, 13.54], [0.01, 9.0, 13.51], [0.02, 10.58, 19.23], [2.3, 11.16, 16.71], [2.29, 15.93, 7.27], [0.01, 13.65, 6.66], [0.01, 13.66, 10.15], [2.28, 15.93, 10.41], [2.29, 15.87, 13.48], [0.01, 13.56, 13.44], [0.02, 13.55, 16.67], [2.29, 15.84, 16.65], [0.03, 15.53, 31.79], [2.3, 2.46, 31.13], [0.03, 16.97, 29.46], [2.3, 0.54, 29.47], [2.3, 1.96, 27.29], [0.02, 15.38, 27.17], [2.3, 18.42, 25.39], [0.02, 17.16, 25.29], [2.3, 1.46, 22.83], [0.02, 15.65, 23.16], [0.02, 16.22, 20.64], [2.3, 17.43, 20.06], [0.03, 9.46, 31.79], [2.3, 14.59, 31.13], [0.03, 10.91, 29.46], [2.3, 12.68, 29.47], [2.3, 14.09, 27.29], [0.02, 9.31, 27.17], [2.3, 12.42, 25.34], [0.03, 11.39, 25.71], [2.3, 13.8, 22.88], [2.3, 9.94, 21.07], [2.3, 12.49, 20.66], [0.02, 13.58, 19.72], [0.03, 3.39, 31.79], [2.3, 8.53, 31.13], [0.03, 4.84, 29.46], [2.3, 6.61, 29.47], [2.3, 8.03, 27.29], [0.02, 3.24, 27.17], [2.3, 6.46, 25.21], [0.02, 4.99, 25.34], [0.02, 6.47, 23.13], [0.02, 3.33, 23.35], [0.02, 4.55, 21.13], [2.29, 4.49, 20.0]], "largest_force_eV_per_A": 0.051}, "notes_on_the_results": {"warnings": ["The joined cell has rearranged, moving an atom of Pm in PmPo by 2.8 Å and an atom of Te in Cu₂SnTe₃ by 3.1 Å, and another search could end elsewhere.", "The crystals have begun to react or mix, and the values include that. These atoms have lost at least half of their shortest bonds to their own crystal, and are bonded to the other: 1 Pm of PmPo (from Po to Te) and 1 Te of Cu₂SnTe₃ (from Sn to Pm)."]}, "run_times": ["structure search with the learned potential PET-MAD and D3 (68 atoms): 150 s on 16 vCPUs (AMD EPYC).", "r²SCAN+rVV10 relaxation of a slab in our DFT code, 3 runs (32 to 68 atoms): 101 to 3,733 s each on 16 vCPUs (AMD EPYC, Intel Xeon).", "r²SCAN+rVV10 single point of a slab in our DFT code, 2 runs (32 to 68 atoms): 66 to 912 s each on 16 vCPUs (AMD EPYC).", "r²SCAN+rVV10 relaxation of a slab in our DFT code (36 atoms): 52 s on 16 vCPUs (AMD EPYC).", "r²SCAN+rVV10 single point of a slab in our DFT code (36 atoms): 45 s on 16 vCPUs (AMD EPYC)."]}